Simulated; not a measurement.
{"formula": "GeTe", "space_group": "R3m", "property": "thermal expansion", "method": {"name": "the quasi-harmonic approximation to first order (Grüneisen's relation), by finite displacements in r²SCAN+rVV10", "program": "The DFT code for the forces and stresses, with our own scripts for the phonons and their sums", "known_error": "In our test of r²SCAN on 31 insulators without moments, mostly simple and all bonded in three dimensions, the mean coefficient near 300 K was typically 9% from the measured one, and nine in ten were within 20%, while the seven whose axes were compared, all uniaxial, were typically 1 × 10⁻⁶/K off along an axis and 4 at worst, which a crystal that expands more may exceed."}, "notes": ["The phonons are frozen waves at 10 special wavevectors, in supercells of up to 16 atoms, with the crystal pulled and pushed by up to 0.8%.", "The modes and the stiffness are kept as at 0 K, so above 300 K a real crystal's coefficient usually rises further than these do.", "The full quasi-harmonic approximation, which lets the crystal soften as it swells, tends to overshoot in insulators. Here the full approximation takes each frequency as a straight line in the strain. In our test on seven cubic crystals, a fifth to a third of its rise over the first-order value came from that simplification.", "The listed modes are at the volume of 0 K, and their Grüneisen parameters are for pressure from all sides. A single mode's is less sure than a group's, above all at a low frequency.", "Left out are defects, melting and other changes of phase, and any anharmonicity beyond the modes' shift with strain.", "A mean coefficient is over the directions, and at one temperature unless a range is named. The bulk moduli are Reuss's bound. Those at 0 and 300 K are the static lattice's at those temperatures' volumes, so they have only the softening that comes from swelling. The modes are grouped by frequency, and their Grüneisen parameters are weighted by heat capacity. Those, the thermal pressures and any compliances are at the volume of 0 K with zero-point motion, and the mean coefficient is the thermal pressure over three times the modulus there.", "Wavevectors q are in the reciprocal axes of the conventional cell.", "The values leave out spin–orbit coupling.", "The remaining notes are on the crystal's structure and ground state.", "A real form can lie above another if it is made at high pressure or temperature. DFT can also misrank two forms, as r²SCAN puts rutile above anatase, and hcp Co above bcc.", "Without spin–orbit coupling, a narrow gap in r²SCAN+rVV10 of a compound of Sb, Te, Hg or Tl can be too wide as well as too narrow."], "caution": "Some of these results are doubtful; see the notes after them.", "structure": {"cell": {"a": 4.172, "c": 10.81}, "sites": [["Ge", "3a", 0, 0, 0], ["Te", "3a", 0, 0, 0.4677]], "relaxed_in": "r²SCAN+rVV10", "starting_structure": "a calculated one from the Materials Project"}, "values": {"mean_linear_expansion_at_300_K_1e-6_per_K": 14.1, "expansion_by_axis_at_300_K_1e-6_per_K": {"a": 17.2, "b": 17.2, "c": 8.1}, "thermal_pressure_by_axis_at_300_K_MPa_per_K": {"a": 2.2, "b": 2.2, "c": 1.0}, "compliances_at_0_K_per_TPa": {"S11 + S12": 10.2, "S13": -5.1, "S33": 29.8}, "mean_linear_expansion_by_temperature_1e-6_per_K": {"100 K": 12.9, "200 K": 13.9, "300 K": 14.1, "400 K": 14.2, "500 K": 14.2, "700 K": 14.3, "1000 K": 14.3, "1300 K": null}, "mean_linear_expansion_from_300_to_1000_K_1e-6_per_K": 14.2, "fully_quasi_harmonic_expansion_at_300_K_1e-6_per_K": 15.5, "mean_gruneisen_parameter_at_300_K": 0.96, "mean_frequency_by_third_of_the_modes_cm-1": {"lowest": 61, "middle": 103, "highest": 151}, "gruneisen_parameter_by_third_of_the_modes": {"lowest": 1.9, "middle": 0.8, "highest": 0.1}, "part_of_mean_expansion_by_third_of_the_modes_1e-6_per_K": {"lowest": 9.3, "middle": 4.2, "highest": 0.7}, "thermal_pressure_at_300_K_MPa_per_K": 1.4, "zero_point_swelling_percent_of_volume": 0.23, "volume_at_300_K_Å3_per_atom": 27.51, "density_at_300_K_g_per_cm3": 6.04, "static_bulk_modulus_GPa": 34, "bulk_modulus_at_0_K_GPa": 34, "bulk_modulus_at_300_K_GPa": 32, "heat_capacity_at_constant_pressure_at_300_K_J_per_K_mol_atoms": 24.7, "specific_heat_at_300_K_J_per_g_K": 0.246, "calculated_wavevectors": [{"at": "q = (0, 0, 3/8)", "percent_of_zone": 3.1, "modes_as_cm-1_and_gruneisen_parameter": [[25, 3.4], [25, 3.4], [32, 3.9], [115, -0.6], [115, -0.6], [174, -0.02]]}, {"at": "q = (0, 0, 9/8)", "percent_of_zone": 3.1, "modes_as_cm-1_and_gruneisen_parameter": [[60, 3.9], [60, 3.9], [79, 3.9], [147, 0.2], [147, 0.2], [185, 0.23]]}, {"at": "q = (0, 1/4, 1/8)", "percent_of_zone": 9.4, "modes_as_cm-1_and_gruneisen_parameter": [[45, 1.8], [45, 0.6], [83, 1.7], [117, -0.1], [144, -0.4], [168, 0.2]]}, {"at": "q = (0, 1/4, 7/8)", "percent_of_zone": 9.4, "modes_as_cm-1_and_gruneisen_parameter": [[43, 1.9], [51, 1.9], [76, 2.8], [115, -0.2], [130, -0.4], [162, 0.0]]}, {"at": "q = (1/4, 0, 11/8)", "percent_of_zone": 9.4, "modes_as_cm-1_and_gruneisen_parameter": [[59, 2.0], [64, 3.2], [80, 3.2], [127, 0.1], [137, 0.3], [170, 0.18]]}, {"at": "q = (1/4, 0, 5/8)", "percent_of_zone": 9.4, "modes_as_cm-1_and_gruneisen_parameter": [[54, 1.4], [64, 2.7], [84, 2.1], [136, -0.1], [140, 0.4], [175, 0.24]]}, {"at": "q = (1/2, 0, 1/8)", "percent_of_zone": 9.4, "modes_as_cm-1_and_gruneisen_parameter": [[75, 2.1], [85, 2.5], [94, 1.4], [136, 0.5], [139, 0.3], [176, 0.33]]}, {"at": "q = (0, 1/2, 5/8)", "percent_of_zone": 9.4, "modes_as_cm-1_and_gruneisen_parameter": [[57, 0.4], [62, 1.4], [83, 0.2], [108, 0.2], [123, 0.3], [146, -0.4]]}, {"at": "q = (1/4, 1/4, 3/8)", "percent_of_zone": 18.8, "modes_as_cm-1_and_gruneisen_parameter": [[63, 1.0], [82, 1.9], [90, 1.4], [124, 0.2], [140, 0.2], [163, 0.4]]}, {"at": "q = (1/4, 1/4, 9/8)", "percent_of_zone": 18.8, "modes_as_cm-1_and_gruneisen_parameter": [[68, 1.5], [72, 0.6], [83, 1.4], [119, 0.5], [128, -0.1], [154, 0.2]]}]}, "measured": ["The measured bulk modulus is 38.7 GPa, at room temperature, from the speeds of sound, on a polycrystal (Parashchuk et al., Chemical Engineering Journal, 2024).", "Measured: bulk modulus 35 GPa (synchrotron powder XRD in a diamond anvil cell).", "Measured: density 6.19 g/cm³ (rhombohedral).", "Measured: density 6.19 g/cm³ (298 K).", "Measured: heat capacity 52.51 J/(mol K), or 26.25 J/(K·mol of atoms) (298 K).", "Measured: heat capacity 51.2 J/(mol K) (rhombohedral, 300 K).", "Measured: linear thermal expansion coefficient 23 10⁻⁶/K (298 K).", "Measured on GeTe (Fm-3m): volume 27.27 Å³/atom (diffraction)."], "ground_state": {"method": "r²SCAN+rVV10", "program": "dft", "energy_above_hull_meV_per_atom": 24, "magnetic_order": "none"}, "notes_on_the_results": {"notes": ["As a check, a set that samples the zone more coarsely (9 special wavevectors, in supercells of up to 8 atoms) gives a mean coefficient of 13.9 × 10⁻⁶/K and a mean Grüneisen parameter of 0.95. Along an axis the two sets' coefficients differ by up to 0.4 × 10⁻⁶/K. Both sets were chosen by the learned potentials PET-OMAD and PET-MAD, which give 9.6 and 19.3 × 10⁻⁶/K for the mean coefficient, on structures that the potentials relaxed and DFT didn't.", "By 1300 K its length along an axis has changed by over 1.7%, beyond which this first-order theory isn't trusted. At face value, and if the crystal stays solid, its mean coefficient is 14.3 × 10⁻⁶/K at 1300 K, which isn't counted as a result.", "In the coarser set of wavevectors, the Grüneisen parameters of the groups of modes differ by up to 0.10, and their mean frequencies by up to 1%.", "Modes with a negative Grüneisen parameter cancel 3% of what the rest adds to the mean coefficient. In the coarser set that share is 3%.", "In DFT the crystal has no imaginary mode at the wavevectors that were calculated for these numbers, near the volume that zero-point motion gives it. It is stable throughout the zone in the learned potentials PET-OMAD, PET-MAD and PET-OMat, on structures that the potentials relaxed and DFT didn't.", "A separate calculation of its harmonic spectrum, by frozen waves, found no imaginary mode at its own wavevectors.", "The remaining notes are on the crystal's structure and ground state.", "The crystal lies 24 meV per atom above another structure of this formula, one from Alexandria in space group R-3m, whose strongest bonds, judged by their lengths, form layers."]}, "run_times": {"this_property": ["The learned potential PET-OMAD, relaxation, and quasi-harmonic phonons in supercells (2-atom unit cell): 28 s on 4 vCPUs (Intel Xeon).", "The learned potential PET-MAD, relaxation, and quasi-harmonic phonons in supercells (2-atom unit cell): 33 s on 4 vCPUs (Intel Xeon).", "The learned potential PET-OMat, relaxation, and quasi-harmonic phonons in supercells (2-atom unit cell): 29 s on 4 vCPUs (Intel Xeon).", "r²SCAN+rVV10 single point, 12 runs (2 atoms, 1,024 k-points): 4 to 7 s each on 4 vCPUs (AMD EPYC), summing to 70 s.", "r²SCAN+rVV10 single point, 296 runs: from 9 s (8 atoms, 240 k-points) to 47 s (16 atoms, 144 k-points) on 16 vCPUs (AMD EPYC), summing to 2.1 h.", "Together these used 34 vCPU-hours."]}}